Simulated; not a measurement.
{"formula": "SrPdF6", "space_group": "R-3m", "property": "effective masses", "method": {"name": "r²SCAN without spin–orbit coupling or phonons, as the bare bands' conductivity masses, averaged over each edge's carriers at 300 K", "program": "The DFT code and BoltzTraP2 26.3.1"}, "notes": ["A carrier's mass is the harmonic mean over directions.", "The distance to the next band is the least at one k-point, among the states within 0.1 eV of the edge.", "Coordinates of k are in the reciprocal axes of the conventional cell.", "The remaining notes are on the crystal's structure and ground state.", "In our tests on compounds of Rh, Ir, Pd, Pt or Au with oxygen or a halogen, the gap in r²SCAN was typically 30 to 50% narrower than HSE06's, which may itself be too wide."], "caution": "Some of these results are doubtful; see the notes after them.", "values": {"electron_mass_mₑ": 2.3, "electron_masses_by_direction_mₑ": {"in the ab plane": 3.7, "along c": 1.4}, "electron_density_of_states_mass_mₑ": 15, "effective_density_of_conduction_states_at_300_K_per_cm3": 1.4e+21, "conduction_bottom_at": "Γ", "distance_to_the_next_conduction_band_eV": 0.0, "hole_mass_mₑ": 5.3, "hole_masses_by_direction_mₑ": {"in the ab plane": 4.1, "along c": 12}, "hole_density_of_states_mass_mₑ": 12, "effective_density_of_valence_states_at_300_K_per_cm3": 1e+21, "valence_top_at": "zone-boundary point k = (0.5, 0.5, 0)", "distance_to_the_next_valence_band_eV": 0.08}, "structure": {"cell": {"a": 7.236, "c": 6.922}, "sites": [["Sr", "3a", 0, 0, 0], ["Pd", "3b", 0, 0, 0.5], ["F", "18h", 0.1188, 0.8812, 0.6733]], "relaxed_in": "r²SCAN", "starting_structure": "a calculated one from the Alexandria database"}, "ground_state": {"method": "r²SCAN", "program": "dft", "energy_above_hull_meV_per_atom": 7, "magnetic_order": "none"}, "notes_on_the_results": {"notes": ["Two bands meet at the conduction bottom, to within 5 meV.", "The gap of these bands, 2.47 eV, is well under HSE06's with spin–orbit coupling, 4.20, so their edges may be other states than the real ones, or have other shapes.", "The remaining notes are on the crystal's structure and ground state.", "The crystal lies 7 meV per atom above another structure of this formula, one built by analogy with a form of BaIrF₆, in space group R-3."], "on_the_method": {"known_error": "We have no test on bands as narrow as its holes', whose masses depend strongly on the functional, and whose real carriers often hop as small polarons."}}, "run_times": {"this_property": ["r²SCAN single point with band energies, 4 runs (8 atoms, 100 k-points): from 7 s (bands at 72 k-points) to 20 s (bands at 262 k-points) on 4 vCPUs (AMD EPYC), summing to 48 s.", "r²SCAN single point with band energies, 3 runs (8 atoms, 100 k-points): from 7 s to 8 s (both of those: bands at 320 k-points) on 16 vCPUs (AMD EPYC), summing to 23 s.", "BoltzTraP2, band interpolation and Boltzmann transport (8 atoms, 5 bands, 752 irreducible k-points): 41 s on 4 vCPUs (AMD EPYC).", "Together these used 12 vCPU-minutes."]}}